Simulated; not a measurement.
{"material": "amorphous Al₅₃Si₂₉B₁₈ oxide", "nominal_atomic_percent": {"Al": 20.04, "B": 6.81, "O": 62.19, "Si": 10.96}, "how_its_cells_were_made": "The learned potential PET-MAD-S 1.6 cooled 6 melts of about 100 atoms (starting temperature 3900 to 4400 K) at 110 to 120 K/ps, with its pressure corrected to DFT's, to 45% of their starting temperature, and then to 300 K in a few ps. VASP, in r²SCAN+rVV10 without spin, then relaxed each glass's atoms and volume at 0 K. Springs kept the hot anions from pairing. So fast a quench leaves more disorder than a real glass has, and the composition may really crystallise or unmix.", "cell": "Number 2 of 6. One cell's values scatter about the glass's.", "atoms_in_the_cell": {"Al": 19, "B": 7, "O": 61, "Si": 11}, "structure": {"method": "A learned potential's quench, last relaxed in r²SCAN+rVV10 by our DFT code.", "cubic_cell_side_angstrom": 10.539, "positions_angstrom": {"Al": [[4.44, 2.36, 1.27], [2.07, 4.93, 4.83], [1.37, 10.24, 6.84], [6.87, 4.32, 1.49], [3.63, 10.32, 0.93], [6.55, 8.16, 8.7], [1.21, 10.38, 9.64], [7.22, 5.5, 9.28], [4.99, 4.09, 3.81], [6.59, 0.29, 7.74], [6.62, 10.32, 4.5], [5.01, 4.13, 9.57], [3.99, 3.91, 6.81], [0.8, 7.4, 8.45], [9.74, 8.79, 5.5], [4.54, 9.03, 6.37], [1.54, 2.55, 7.35], [9.68, 4.45, 7.72], [8.86, 8.18, 2.58]], "B": [[2.97, 4.75, 2.1], [1.7, 5.14, 8.02], [6.71, 2.85, 7.71], [5.83, 2.15, 5.55], [9.22, 0.51, 5.62], [9.34, 4.51, 0.13], [1.79, 7.8, 5.11]], "O": [[0.92, 3.61, 4.64], [1.81, 4.06, 9.01], [8.72, 9.09, 0.82], [5.11, 9.27, 4.61], [0.39, 5.73, 7.83], [7.23, 7.84, 3.1], [2.4, 6.46, 8.53], [0.79, 1.44, 3.13], [8.45, 4.9, 6.6], [5.64, 2.57, 4.3], [4.1, 2.9, 10.24], [1.24, 9.08, 8.36], [8.87, 4.79, 9.36], [3.96, 9.04, 2.05], [1.47, 10.43, 0.94], [5.15, 0.87, 8.47], [5.25, 0.64, 0.9], [8.5, 4.13, 1.09], [3.91, 4.47, 5.12], [6.04, 0.85, 5.84], [7.55, 7.19, 10.01], [4.44, 5.1, 8.15], [9.2, 6.81, 1.56], [3.19, 1.3, 1.97], [6.05, 5.09, 0.12], [9.88, 8.71, 3.79], [1.32, 2.52, 0.67], [7.53, 1.81, 7.74], [3.19, 10.48, 9.74], [1.04, 8.69, 5.86], [3.4, 2.36, 7.48], [6.56, 3.79, 8.7], [10.43, 2.97, 7.5], [1.48, 1.36, 5.8], [2.64, 4.91, 0.78], [4.91, 7.56, 9.18], [5.8, 3.09, 6.61], [2.35, 5.3, 3.1], [2.21, 4.49, 6.82], [0.11, 4.72, 0.35], [4.03, 7.39, 6.69], [7.89, 1.0, 0.52], [8.18, 10.16, 5.3], [9.52, 1.64, 4.95], [3.33, 10.2, 6.97], [1.52, 6.52, 5.24], [1.69, 0.98, 8.28], [6.72, 6.38, 5.24], [6.09, 9.16, 7.23], [8.9, 7.54, 6.36], [6.24, 2.67, 1.7], [2.75, 8.42, 4.34], [4.79, 6.96, 3.48], [6.38, 5.08, 3.06], [6.94, 6.55, 7.81], [7.5, 9.78, 9.1], [10.05, 10.37, 6.49], [10.18, 7.53, 9.69], [10.01, 0.18, 9.7], [4.06, 3.85, 2.32], [6.95, 0.3, 2.91]], "Si": [[0.55, 2.07, 4.63], [8.99, 7.54, 0.17], [4.0, 6.74, 8.15], [8.6, 10.34, 10.23], [1.51, 4.01, 0.07], [1.56, 1.31, 1.73], [6.67, 1.06, 1.55], [4.11, 8.43, 3.5], [7.83, 6.36, 6.43], [3.56, 0.78, 8.26], [6.37, 6.64, 3.7]]}}, "density": {"method": "The volume that VASP's r²SCAN+rVV10 gave after the learned potential's quench.", "known_error": "It was 4% from the measured density (root mean square) in 45 oxide glasses and dense films.", "g_per_cm3": 2.66}, "thermal_conductivity": {"method": "Calculated by the harmonic theory of Allen and Feldman, in r²SCAN+rVV10 without spin, by our plane-wave PAW DFT code. That relaxed the cell's atoms again at its volume, to 0.003 eV/Å, and found its force constants by perturbation theory, at 500 eV and Γ. They were interpolated to 4×4×4 wavevectors, with the long-ranged forces of the Born charges. A mode's diffusivity sums its couplings to the others by the heat flux, and we gave that sum's delta function a Gaussian's standard deviation of 1.6 meV, which is four spacings of the lower half of the modes. The modes have Bose–Einstein statistics, and the structure is frozen at every temperature. Anharmonicity, the long free paths of sound waves, any electrons' heat and a film's interfaces are left out.", "known_error": "It usually reads low, and it failed its check on films. For about 55 bulk oxide glasses at room temperature, it gave a median 0.8 of the measured value, and 0.65 to 1.1 for eight in ten. About a quarter of those were measured as diffusivities, which we multiplied by our own heat capacities. For 19 oxide and nitride films the median was 0.8 too, but that range was 0.5 to 1.6, and it predicted the changes between one laboratory's films no better than assuming none. In–Zn and In–Ga–Zn oxides read 0.45 to 0.75, and no oxide of Hf or Zr could be checked. Other temperatures are nearly unchecked, and the cold values can be much lower still, as Si₃N₄'s was at 100 K.", "at_300_k_w_per_m_k": 1.0, "along_x_y_and_z_at_300_k_w_per_m_k": [0.949, 0.979, 1.09], "by_temperature_w_per_m_k": {"100 K": 0.435, "150 K": 0.645, "200 K": 0.802, "250 K": 0.919, "300 K": 1.0, "400 K": 1.12, "500 K": 1.19, "600 K": 1.23}}, "dielectric_response": {"method": "Perturbation theory in r²SCAN+rVV10 by our DFT code, on a shifted 2×2×2 mesh, with the ions' part from the harmonic modes at Γ. One soft mode can dominate that part in a cell.", "known_error": "These weren't themselves checked against measurements. In 356 oxide cells both constants were a median 2% above those of a method in VASP, whose static constant erred by about 25% against measured oxides. That one was 1.6 to 1.8 times too high for five of nine films with much La or Zr, and only 0.4 to 0.6 of the four highest measured constants, those of Nb₂O₅, SrTa₂O₆, LaLuO₃ and a bismuth borate.", "electronic_dielectric_constant": 2.49, "static_dielectric_constant": 5.61, "mean_born_charges_e": {"Al": 2.78, "B": 2.2, "O": -1.69, "Si": 3.2}}, "run_times": ["r²SCAN+rVV10 relaxation, perturbation theory with a field and Allen–Feldman sums in our DFT code (98 atoms): 312 s on 16 vCPUs (AMD EPYC)."]}